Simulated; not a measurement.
{"material": "amorphous Hf₀.₇Nb₀.₃O₁.₈₄N₀.₂ on GaN", "family": "amorphous insulators on GaN and silicon carbide", "design": {"channel": "GaN", "host": "Hf", "guest": "Nb", "share": 0.3, "nitrogen": 0.1}, "what": "one periodic stack of amorphous Hf₀.₇Nb₀.₃O₁.₈₄N₀.₂ and GaN(0001), with two interfaces", "formula": "Ga120Hf24Nb10H18N128O70", "method": "Quenched from the melt with the learned potential PET-MAD, and partly relaxed in r²SCAN with the channel's inner planes held. The barriers use this stack's line-up, HSE06 edges for the channel, and dielectric-dependent PBE0 edges for the vibrating glass. The channel is two mirrored halves, whose backs are capped with hydrogen and face each other across a gap.", "check_against_measurements": {"summary": "Barriers for holes were compared with 18 photoemission values from three groups, mostly of simple oxides on GaN. A change of insulator within one group's values was 0.63 eV off, against 1.03 eV for predicting no change, but among the metal oxides alone it was hardly better than predicting no change. Barriers for electrons failed the same check (1.6 eV off, no better than no change), and oxynitrides, the interface's own dipole and the other properties are unchecked.", "properties": {"barrier for holes": {"bar": "missed, with an error in a change of 0.63 eV, where 0.5 was allowed and predicting no change gives 1.03", "least_change_taken_as_resolved": "0.65 eV"}}, "failed": {"barrier for electrons": "an error in a change of 1.63 eV, against a bar of 0.50 and 1.60 for predicting no change"}}, "known_limit": "Against 12 measured cases on GaN and SiC, ten of this method's conduction edges were within about 0.8 eV, as often high as low. MgO's was about 3 eV too low, and that of an oxide of Al and Ti 1.5 eV too high. So a change in the barrier for electrons between insulators was no better than predicting none.", "caveats": ["By our own rule, a cell is partly crystallised if its cations' strongest Bragg peak is over half a perfect crystal's. Glassy ones have 0.15 to 0.4 of it, and some lie between.", "The hybrid's gaps of these glasses can miss those of real films by about 2 eV either way. Silica's is 9.9 eV against a measured 8.9 (Afanas'ev and Stesmans, 2000), and MgO's barriers on GaN are 2.3 eV for holes and 0.1 for electrons, against a measured 1.2 and 2.8 (Supardan and colleagues, 2019)."], "against_photoemission": "This very pair wasn't compared. In the check's HfO₂ on GaN, the barrier for holes is 0.31 eV above the median of 2 series of measurements (whose values span 1.3 eV). Nitrogen moves the valence edge, and this design may miss by another amount.", "quench_ps": 13.8, "partly_crystallised": false, "strongest_bragg_peak_of_the_cations": 0.293, "barriers_ev": {"electrons": 0.774, "holes": 0.817}, "r2scan_gap_at_one_k_point_ev": 2.053, "largest_force_left_ev_angstrom": 0.096, "structure_from_learned_potential": {"lattice_angstrom": [[9.567, 5.524, 0.0], [-9.567, 5.524, 0.0], [0.0, 0.0, 46.745]], "sites_fractional": [["Ga", 0.0037, 0.5022, 0.5971], ["Ga", 0.166, 0.8338, 0.6], ["Ga", 0.0018, 0.0063, 0.6008], ["Ga", 0.1699, 0.3368, 0.6002], ["Ga", 0.3299, 0.6662, 0.6005], ["Ga", 0.3327, 0.1671, 0.5997], ["Ga", 0.5014, 0.5, 0.6029], ["Ga", 0.6661, 0.8357, 0.5974], ["Ga", 0.4978, 0.0037, 0.6003], ["Ga", 0.6722, 0.336, 0.5977], ["Ga", 0.8313, 0.6711, 0.6033], ["Ga", 0.8305, 0.1647, 0.5958], ["N", 0.1684, 0.6701, 0.5856], ["N", 0.3307, 0.0004, 0.5862], ["N", 0.1681, 0.1687, 0.5864], ["N", 0.338, 0.5043, 0.5874], ["N", 0.4967, 0.8346, 0.5867], ["N", 0.5014, 0.3343, 0.5871], ["N", 0.6643, 0.6662, 0.5872], ["N", 0.835, 0.9996, 0.585], ["N", 0.6631, 0.1658, 0.5848], ["N", 0.8366, 0.5073, 0.5867], ["N", 0.9988, 0.8363, 0.5882], ["N", 0.0015, 0.333, 0.5854], ["Ga", 0.1678, 0.6679, 0.5441], ["Ga", 0.333, 0.0001, 0.5446], ["Ga", 0.1667, 0.1667, 0.5447], ["Ga", 0.3349, 0.501, 0.5452], ["Ga", 0.4989, 0.8334, 0.5447], ["Ga", 0.4996, 0.3338, 0.5449], ["Ga", 0.6661, 0.6654, 0.5452], ["Ga", 0.8341, 0.9994, 0.5437], ["Ga", 0.6652, 0.166, 0.5436], ["Ga", 0.8338, 0.502, 0.5446], ["Ga", 0.9993, 0.8334, 0.5456], ["Ga", 0.0012, 0.3335, 0.5439], ["N", 0.0, 0.5, 0.531], ["N", 0.1667, 0.8333, 0.531], ["N", 0.0, 0.0, 0.531], ["N", 0.1667, 0.3333, 0.531], ["N", 0.3333, 0.6667, 0.531], ["N", 0.3333, 0.1667, 0.531], ["N", 0.5, 0.5, 0.531], ["N", 0.6667, 0.8333, 0.531], ["N", 0.5, 0.0, 0.531], ["N", 0.6667, 0.3333, 0.531], ["N", 0.8333, 0.6667, 0.531], ["N", 0.8333, 0.1667, 0.531], ["Ga", 0.0, 0.5, 0.4891], ["Ga", 0.1667, 0.8333, 0.4891], ["Ga", 0.0, 0.0, 0.4891], ["Ga", 0.1667, 0.3333, 0.4891], ["Ga", 0.3333, 0.6667, 0.4891], ["Ga", 0.3333, 0.1667, 0.4891], ["Ga", 0.5, 0.5, 0.4891], ["Ga", 0.6667, 0.8333, 0.4891], ["Ga", 0.5, 0.0, 0.4891], ["Ga", 0.6667, 0.3333, 0.4891], ["Ga", 0.8333, 0.6667, 0.4891], ["Ga", 0.8333, 0.1667, 0.4891], ["N", 0.1667, 0.6667, 0.4754], ["N", 0.3333, 1.0, 0.4754], ["N", 0.1667, 0.1667, 0.4754], ["N", 0.3333, 0.5, 0.4754], ["N", 0.5, 0.8333, 0.4754], ["N", 0.5, 0.3333, 0.4754], ["N", 0.6667, 0.6667, 0.4754], ["N", 0.8333, 1.0, 0.4754], ["N", 0.6667, 0.1667, 0.4754], ["N", 0.8333, 0.5, 0.4754], ["N", 0.0, 0.8333, 0.4754], ["N", 1.0, 0.3333, 0.4754], ["Ga", 0.1667, 0.6667, 0.4335], ["Ga", 0.3333, 1.0, 0.4335], ["Ga", 0.1667, 0.1667, 0.4335], ["Ga", 0.3333, 0.5, 0.4335], ["Ga", 0.5, 0.8333, 0.4335], ["Ga", 0.5, 0.3333, 0.4335], ["Ga", 0.6667, 0.6667, 0.4335], ["Ga", 0.8333, 1.0, 0.4335], ["Ga", 0.6667, 0.1667, 0.4335], ["Ga", 0.8333, 0.5, 0.4335], ["Ga", 0.0, 0.8333, 0.4335], ["Ga", 1.0, 0.3333, 0.4335], ["N", 0.0, 0.5, 0.4199], ["N", 0.1667, 0.8333, 0.4199], ["N", 0.0, 0.0, 0.4199], ["N", 0.1667, 0.3333, 0.4199], ["N", 0.3333, 0.6667, 0.4199], ["N", 0.3333, 0.1667, 0.4199], ["N", 0.5, 0.5, 0.4199], ["N", 0.6667, 0.8333, 0.4199], ["N", 0.5, 0.0, 0.4199], ["N", 0.6667, 0.3333, 0.4199], ["N", 0.8333, 0.6667, 0.4199], ["N", 0.8333, 0.1667, 0.4199], ["Ga", 0.0, 0.5, 0.378], ["Ga", 0.1667, 0.8333, 0.378], ["Ga", 0.0, 0.0, 0.378], ["Ga", 0.1667, 0.3333, 0.378], ["Ga", 0.3333, 0.6667, 0.378], ["Ga", 0.3333, 0.1667, 0.378], ["Ga", 0.5, 0.5, 0.378], ["Ga", 0.6667, 0.8333, 0.378], ["Ga", 0.5, 0.0, 0.378], ["Ga", 0.6667, 0.3333, 0.378], ["Ga", 0.8333, 0.6667, 0.378], ["Ga", 0.8333, 0.1667, 0.378], ["N", 0.1667, 0.6667, 0.3643], ["N", 0.3333, 1.0, 0.3643], ["N", 0.1667, 0.1667, 0.3643], ["N", 0.3333, 0.5, 0.3643], ["N", 0.5, 0.8333, 0.3643], ["N", 0.5, 0.3333, 0.3643], ["N", 0.6667, 0.6667, 0.3643], ["N", 0.8333, 1.0, 0.3643], ["N", 0.6667, 0.1667, 0.3643], ["N", 0.8333, 0.5, 0.3643], ["N", 0.0, 0.8333, 0.3643], ["N", 1.0, 0.3333, 0.3643], ["H", 0.3333, 1.0, 0.3425], ["H", 0.1667, 0.1667, 0.3425], ["H", 0.3333, 0.5, 0.3425], ["H", 0.5, 0.8333, 0.3425], ["H", 0.6667, 0.6667, 0.3425], ["H", 0.6667, 0.1667, 0.3425], ["H", 0.8333, 0.5, 0.3425], ["H", 0.0, 0.8333, 0.3425], ["H", 1.0, 0.3333, 0.3425], ["Ga", 0.0062, 0.5032, 0.9999], ["Ga", 0.1759, 0.8355, 0.001], ["Ga", 0.9997, 0.9956, 0.0001], ["Ga", 0.1654, 0.3354, 0.0012], ["Ga", 0.3391, 0.6682, 0.9982], ["Ga", 0.3352, 0.1678, 0.0013], ["Ga", 0.4979, 0.4973, 0.0012], ["Ga", 0.6703, 0.8328, 0.9998], ["Ga", 0.505, 0.003, 0.9998], ["Ga", 0.6681, 0.3361, 0.0015], ["Ga", 0.836, 0.6652, 0.9997], ["Ga", 0.8372, 0.1628, 0.9981], ["N", 0.1733, 0.6678, 0.014], ["N", 0.3389, 0.0035, 0.0141], ["N", 0.1663, 0.1664, 0.0134], ["N", 0.3336, 0.5014, 0.0145], ["N", 0.5037, 0.8362, 0.0132], ["N", 0.5009, 0.3336, 0.015], ["N", 0.6689, 0.6634, 0.0134], ["N", 0.8345, 0.9976, 0.0143], ["N", 0.6719, 0.169, 0.0125], ["N", 0.8376, 0.5001, 0.0136], ["N", 0.0042, 0.83, 0.0134], ["N", 0.9979, 0.3329, 0.0134], ["Ga", 0.168, 0.6666, 0.0554], ["Ga", 0.3343, 0.0004, 0.0558], ["Ga", 0.1663, 0.1665, 0.0554], ["Ga", 0.3333, 0.5008, 0.0557], ["Ga", 0.5003, 0.8334, 0.055], ["Ga", 0.5001, 0.3336, 0.0562], ["Ga", 0.6673, 0.6665, 0.0553], ["Ga", 0.8333, 0.9998, 0.0554], ["Ga", 0.6679, 0.1666, 0.055], ["Ga", 0.8344, 0.5004, 0.0555], ["Ga", 0.0005, 0.8328, 0.0553], ["Ga", 0.9991, 0.333, 0.0552], ["N", 0.0, 0.5, 0.0693], ["N", 0.1667, 0.8333, 0.0693], ["N", 0.0, 0.0, 0.0693], ["N", 0.1667, 0.3333, 0.0693], ["N", 0.3333, 0.6667, 0.0693], ["N", 0.3333, 0.1667, 0.0693], ["N", 0.5, 0.5, 0.0693], ["N", 0.6667, 0.8333, 0.0693], ["N", 0.5, 0.0, 0.0693], ["N", 0.6667, 0.3333, 0.0693], ["N", 0.8333, 0.6667, 0.0693], ["N", 0.8333, 0.1667, 0.0693], ["Ga", 0.0, 0.5, 0.1111], ["Ga", 0.1667, 0.8333, 0.1111], ["Ga", 0.0, 0.0, 0.1111], ["Ga", 0.1667, 0.3333, 0.1111], ["Ga", 0.3333, 0.6667, 0.1111], ["Ga", 0.3333, 0.1667, 0.1111], ["Ga", 0.5, 0.5, 0.1111], ["Ga", 0.6667, 0.8333, 0.1111], ["Ga", 0.5, 0.0, 0.1111], ["Ga", 0.6667, 0.3333, 0.1111], ["Ga", 0.8333, 0.6667, 0.1111], ["Ga", 0.8333, 0.1667, 0.1111], ["N", 0.1667, 0.6667, 0.1248], ["N", 0.3333, 1.0, 0.1248], ["N", 0.1667, 0.1667, 0.1248], ["N", 0.3333, 0.5, 0.1248], ["N", 0.5, 0.8333, 0.1248], ["N", 0.5, 0.3333, 0.1248], ["N", 0.6667, 0.6667, 0.1248], ["N", 0.8333, 1.0, 0.1248], ["N", 0.6667, 0.1667, 0.1248], ["N", 0.8333, 0.5, 0.1248], ["N", 0.0, 0.8333, 0.1248], ["N", 1.0, 0.3333, 0.1248], ["Ga", 0.1667, 0.6667, 0.1667], ["Ga", 0.3333, 1.0, 0.1667], ["Ga", 0.1667, 0.1667, 0.1667], ["Ga", 0.3333, 0.5, 0.1667], ["Ga", 0.5, 0.8333, 0.1667], ["Ga", 0.5, 0.3333, 0.1667], ["Ga", 0.6667, 0.6667, 0.1667], ["Ga", 0.8333, 1.0, 0.1667], ["Ga", 0.6667, 0.1667, 0.1667], ["Ga", 0.8333, 0.5, 0.1667], ["Ga", 0.0, 0.8333, 0.1667], ["Ga", 1.0, 0.3333, 0.1667], ["N", 0.0, 0.5, 0.1804], ["N", 0.1667, 0.8333, 0.1804], ["N", 0.0, 0.0, 0.1804], ["N", 0.1667, 0.3333, 0.1804], ["N", 0.3333, 0.6667, 0.1804], ["N", 0.3333, 0.1667, 0.1804], ["N", 0.5, 0.5, 0.1804], ["N", 0.6667, 0.8333, 0.1804], ["N", 0.5, 0.0, 0.1804], ["N", 0.6667, 0.3333, 0.1804], ["N", 0.8333, 0.6667, 0.1804], ["N", 0.8333, 0.1667, 0.1804], ["Ga", 0.0, 0.5, 0.2222], ["Ga", 0.1667, 0.8333, 0.2222], ["Ga", 0.0, 0.0, 0.2222], ["Ga", 0.1667, 0.3333, 0.2222], ["Ga", 0.3333, 0.6667, 0.2222], ["Ga", 0.3333, 0.1667, 0.2222], ["Ga", 0.5, 0.5, 0.2222], ["Ga", 0.6667, 0.8333, 0.2222], ["Ga", 0.5, 0.0, 0.2222], ["Ga", 0.6667, 0.3333, 0.2222], ["Ga", 0.8333, 0.6667, 0.2222], ["Ga", 0.8333, 0.1667, 0.2222], ["N", 0.1667, 0.6667, 0.2359], ["N", 0.3333, 1.0, 0.2359], ["N", 0.1667, 0.1667, 0.2359], ["N", 0.3333, 0.5, 0.2359], ["N", 0.5, 0.8333, 0.2359], ["N", 0.5, 0.3333, 0.2359], ["N", 0.6667, 0.6667, 0.2359], ["N", 0.8333, 1.0, 0.2359], ["N", 0.6667, 0.1667, 0.2359], ["N", 0.8333, 0.5, 0.2359], ["N", 0.0, 0.8333, 0.2359], ["N", 1.0, 0.3333, 0.2359], ["H", 0.3333, 1.0, 0.2578], ["H", 0.1667, 0.1667, 0.2578], ["H", 0.3333, 0.5, 0.2578], ["H", 0.5, 0.8333, 0.2578], ["H", 0.6667, 0.6667, 0.2578], ["H", 0.6667, 0.1667, 0.2578], ["H", 0.8333, 0.5, 0.2578], ["H", 0.0, 0.8333, 0.2578], ["H", 1.0, 0.3333, 0.2578], ["O", 0.5156, 0.8146, 0.9084], ["O", 0.5863, 0.7175, 0.8567], ["Nb", 0.6777, 0.7342, 0.8216], ["Hf", 0.2851, 0.9891, 0.6683], ["O", 0.1086, 0.0564, 0.7436], ["N", 0.7736, 0.6326, 0.8168], ["Nb", 0.7114, 0.6585, 0.6759], ["O", 0.0879, 0.7317, 0.7506], ["Hf", 0.3692, 0.8402, 0.9338], ["Hf", 0.8661, 0.3313, 0.6592], ["Hf", 0.9347, 0.6938, 0.7775], ["O", 0.6774, 0.3169, 0.8071], ["Nb", 0.4396, 0.4945, 0.7625], ["O", 0.6925, 0.3301, 0.6377], ["O", 0.7879, 0.8633, 0.9083], ["N", 0.3559, 0.6754, 0.9576], ["O", 0.1632, 0.35, 0.9615], ["O", 0.386, 0.2432, 0.9091], ["O", 0.5014, 0.0198, 0.959], ["O", 0.468, 0.4833, 0.9617], ["O", 0.7916, 0.5061, 0.7568], ["Hf", 0.3013, 0.3246, 0.9384], ["O", 0.675, 0.2992, 0.9116], ["O", 0.8152, 0.4255, 0.8634], ["Hf", 0.5325, 0.3194, 0.66], ["Hf", 0.6012, 0.8127, 0.7229], ["Hf", 0.1246, 0.3974, 0.7248], ["O", 0.1872, 0.0554, 0.8602], ["O", 0.843, 0.1759, 0.7895], ["O", 0.7414, 0.8856, 0.7962], ["O", 0.9328, 0.3926, 0.7343], ["N", 0.1554, 0.0491, 0.6899], ["O", 0.1195, 0.1478, 0.9169], ["Hf", 0.7959, 0.1622, 0.7198], ["Nb", 0.7308, 0.4905, 0.9301], ["Hf", 0.9991, 0.8708, 0.7142], ["O", 0.1665, 0.8259, 0.6401], ["O", 0.3203, 0.6809, 0.6411], ["O", 0.0449, 0.8327, 0.8092], ["Hf", 0.8251, 0.014, 0.6616], ["O", 0.1211, 0.8, 0.6943], ["Hf", 0.4919, 0.8385, 0.6598], ["O", 0.5696, 0.6271, 0.7385], ["O", 0.6617, 0.8042, 0.9612], ["O", 0.4359, 0.7999, 0.7392], ["O", 0.7315, 0.2752, 0.6919], ["O", 0.8118, 0.1584, 0.6349], ["N", 0.8029, 0.6816, 0.6433], ["Nb", 0.1668, 0.5202, 0.9326], ["O", 0.8389, 0.8746, 0.6909], ["O", 0.475, 0.9937, 0.6399], ["O", 0.9864, 0.2041, 0.7413], ["Hf", 0.8399, 0.0886, 0.8276], ["O", 0.1947, 0.5927, 0.7047], ["O", 0.6777, 0.2037, 0.7456], ["O", 0.2375, 0.3219, 0.7051], ["O", 0.1973, 0.3451, 0.6384], ["O", 0.634, 0.4606, 0.6911], ["O", 0.362, 0.0056, 0.9108], ["O", 0.8471, 0.6376, 0.9594], ["Hf", 0.4994, 0.1762, 0.936], ["O", 0.018, 0.3759, 0.9107], ["N", 0.8506, 0.9083, 0.8483], ["N", 0.9543, 0.2189, 0.6831], ["O", 0.5581, 0.7133, 0.6832], ["Nb", 0.7962, 0.475, 0.8274], ["Hf", 0.8466, 0.2869, 0.8884], ["O", 0.8457, 0.6671, 0.7063], ["O", 0.0253, 0.4977, 0.6363], ["O", 0.9425, 0.5185, 0.8014], ["Nb", 0.6779, 0.8917, 0.8811], ["Nb", 0.0299, 0.9614, 0.8328], ["O", 0.6602, 0.9951, 0.8502], ["O", 0.9979, 0.0458, 0.6403], ["O", 0.6449, 0.3482, 0.962], ["O", 0.3227, 0.4921, 0.9166], ["Hf", 0.1362, 0.2151, 0.6694], ["O", 0.6236, 0.5577, 0.9159], ["O", 0.4252, 0.179, 0.6919], ["O", 0.8929, 0.568, 0.9099], ["O", 0.5201, 0.4767, 0.6422], ["O", 0.0379, 0.5369, 0.9605], ["O", 0.9169, 0.2497, 0.8526], ["O", 0.2657, 0.4797, 0.7564], ["O", 0.4022, 0.313, 0.7508], ["Hf", 0.5255, 0.6618, 0.936], ["O", 0.3136, 0.9983, 0.7338], ["O", 0.8473, 0.1352, 0.9599], ["O", 0.3407, 0.1623, 0.6401], ["O", 0.9457, 0.5176, 0.6831], ["Hf", 0.905, 0.037, 0.9337], ["O", 0.8974, 0.8317, 0.7552], ["Nb", 0.2888, 0.1479, 0.725], ["Hf", 0.8059, 0.3252, 0.7747], ["Hf", 0.2602, 0.7911, 0.7271], ["O", 0.6662, 0.8708, 0.6367], ["O", 0.755, 0.9804, 0.7413], ["Hf", 0.1383, 0.6542, 0.6666], ["O", 0.351, 0.1877, 0.9616], ["O", 0.9822, 0.9646, 0.9619], ["O", 0.6607, 0.9845, 0.6906], ["O", 0.0783, 0.8817, 0.9103], ["O", 0.356, 0.8578, 0.686], ["O", 0.5106, 0.5765, 0.7978], ["O", 0.2064, 0.8407, 0.9615], ["Hf", 0.8016, 0.466, 0.7147], ["Hf", 0.9294, 0.0342, 0.7671], ["N", 0.1879, 0.6825, 0.915], ["Nb", 0.2157, 0.0575, 0.8992], ["Hf", 0.0406, 0.7192, 0.9361], ["N", 0.0246, 0.0878, 0.8074], ["O", 0.7816, 0.0856, 0.9004]]}, "structure_after_r2scan": {"lattice_angstrom": [[9.567, 5.524, 0.0], [-9.567, 5.524, 0.0], [0.0, 0.0, 46.745]], "sites_fractional": [["Ga", 0.0017, 0.5017, 0.5974], ["Ga", 0.1645, 0.834, 0.6003], ["Ga", 0.9993, 0.0062, 0.6013], ["Ga", 0.1684, 0.3363, 0.6005], ["Ga", 0.3281, 0.6663, 0.601], ["Ga", 0.3307, 0.1657, 0.5998], ["Ga", 0.4997, 0.4996, 0.6029], ["Ga", 0.6639, 0.8354, 0.5982], ["Ga", 0.4966, 0.0032, 0.6004], ["Ga", 0.6697, 0.3353, 0.5979], ["Ga", 0.8295, 0.6709, 0.6037], ["Ga", 0.8289, 0.1649, 0.5964], ["N", 0.1666, 0.6698, 0.5858], ["N", 0.3296, 0.9999, 0.5862], ["N", 0.1663, 0.1681, 0.5866], ["N", 0.3361, 0.5041, 0.5875], ["N", 0.495, 0.834, 0.5867], ["N", 0.4993, 0.3338, 0.587], ["N", 0.6629, 0.6665, 0.5873], ["N", 0.8328, 0.9993, 0.5853], ["N", 0.662, 0.166, 0.5849], ["N", 0.8347, 0.5069, 0.5868], ["N", 0.9971, 0.8365, 0.5883], ["N", 0.0001, 0.3328, 0.5856], ["Ga", 0.1676, 0.6679, 0.5443], ["Ga", 0.3329, 0.9999, 0.5447], ["Ga", 0.1664, 0.1666, 0.5449], ["Ga", 0.3346, 0.5011, 0.5454], ["Ga", 0.4988, 0.8333, 0.5449], ["Ga", 0.4994, 0.3336, 0.545], ["Ga", 0.6661, 0.6657, 0.5453], ["Ga", 0.8339, 0.9994, 0.544], ["Ga", 0.6651, 0.166, 0.5438], ["Ga", 0.8336, 0.502, 0.5448], ["Ga", 0.999, 0.8335, 0.5458], ["Ga", 0.0009, 0.3334, 0.5441], ["N", 0.0, 0.5, 0.531], ["N", 0.1667, 0.8333, 0.531], ["N", 0.0, 0.0, 0.531], ["N", 0.1667, 0.3333, 0.531], ["N", 0.3333, 0.6667, 0.531], ["N", 0.3333, 0.1667, 0.531], ["N", 0.5, 0.5, 0.531], ["N", 0.6667, 0.8333, 0.531], ["N", 0.5, 0.0, 0.531], ["N", 0.6667, 0.3333, 0.531], ["N", 0.8333, 0.6667, 0.531], ["N", 0.8333, 0.1667, 0.531], ["Ga", 0.0, 0.5, 0.4891], ["Ga", 0.1667, 0.8333, 0.4891], ["Ga", 0.0, 0.0, 0.4891], ["Ga", 0.1667, 0.3333, 0.4891], ["Ga", 0.3333, 0.6667, 0.4891], ["Ga", 0.3333, 0.1667, 0.4891], ["Ga", 0.5, 0.5, 0.4891], ["Ga", 0.6667, 0.8333, 0.4891], ["Ga", 0.5, 0.0, 0.4891], ["Ga", 0.6667, 0.3333, 0.4891], ["Ga", 0.8333, 0.6667, 0.4891], ["Ga", 0.8333, 0.1667, 0.4891], ["N", 0.1667, 0.6667, 0.4754], ["N", 0.3333, 1.0, 0.4754], ["N", 0.1667, 0.1667, 0.4754], ["N", 0.3333, 0.5, 0.4754], ["N", 0.5, 0.8333, 0.4754], ["N", 0.5, 0.3333, 0.4754], ["N", 0.6667, 0.6667, 0.4754], ["N", 0.8333, 1.0, 0.4754], ["N", 0.6667, 0.1667, 0.4754], ["N", 0.8333, 0.5, 0.4754], ["N", 0.0, 0.8333, 0.4754], ["N", 1.0, 0.3333, 0.4754], ["Ga", 0.1667, 0.6667, 0.4335], ["Ga", 0.3333, 1.0, 0.4335], ["Ga", 0.1667, 0.1667, 0.4335], ["Ga", 0.3333, 0.5, 0.4335], ["Ga", 0.5, 0.8333, 0.4335], ["Ga", 0.5, 0.3333, 0.4335], ["Ga", 0.6667, 0.6667, 0.4335], ["Ga", 0.8333, 1.0, 0.4335], ["Ga", 0.6667, 0.1667, 0.4335], ["Ga", 0.8333, 0.5, 0.4335], ["Ga", 0.0, 0.8333, 0.4335], ["Ga", 1.0, 0.3333, 0.4335], ["N", 0.0, 0.5, 0.4199], ["N", 0.1667, 0.8333, 0.4199], ["N", 0.0, 0.0, 0.4199], ["N", 0.1667, 0.3333, 0.4199], ["N", 0.3333, 0.6667, 0.4199], ["N", 0.3333, 0.1667, 0.4199], ["N", 0.5, 0.5, 0.4199], ["N", 0.6667, 0.8333, 0.4199], ["N", 0.5, 0.0, 0.4199], ["N", 0.6667, 0.3333, 0.4199], ["N", 0.8333, 0.6667, 0.4199], ["N", 0.8333, 0.1667, 0.4199], ["Ga", 0.0, 0.5, 0.378], ["Ga", 0.1667, 0.8333, 0.378], ["Ga", 0.0, 0.0, 0.378], ["Ga", 0.1667, 0.3333, 0.378], ["Ga", 0.3333, 0.6667, 0.378], ["Ga", 0.3333, 0.1667, 0.378], ["Ga", 0.5, 0.5, 0.378], ["Ga", 0.6667, 0.8333, 0.378], ["Ga", 0.5, 0.0, 0.378], ["Ga", 0.6667, 0.3333, 0.378], ["Ga", 0.8333, 0.6667, 0.378], ["Ga", 0.8333, 0.1667, 0.378], ["N", 0.1667, 0.6667, 0.3643], ["N", 0.3333, 1.0, 0.3643], ["N", 0.1667, 0.1667, 0.3643], ["N", 0.3333, 0.5, 0.3643], ["N", 0.5, 0.8333, 0.3643], ["N", 0.5, 0.3333, 0.3643], ["N", 0.6667, 0.6667, 0.3643], ["N", 0.8333, 1.0, 0.3643], ["N", 0.6667, 0.1667, 0.3643], ["N", 0.8333, 0.5, 0.3643], ["N", 0.0, 0.8333, 0.3643], ["N", 1.0, 0.3333, 0.3643], ["H", 0.3333, 1.0, 0.3425], ["H", 0.1667, 0.1667, 0.3425], ["H", 0.3333, 0.5, 0.3425], ["H", 0.5, 0.8333, 0.3425], ["H", 0.6667, 0.6667, 0.3425], ["H", 0.6667, 0.1667, 0.3425], ["H", 0.8333, 0.5, 0.3425], ["H", 0.0, 0.8333, 0.3425], ["H", 1.0, 0.3333, 0.3425], ["Ga", 0.0058, 0.5018, 0.0], ["Ga", 0.174, 0.8338, 0.0007], ["Ga", 0.998, 0.9949, 0.9999], ["Ga", 0.1648, 0.3336, 0.0009], ["Ga", 0.3378, 0.6668, 0.9979], ["Ga", 0.3339, 0.1669, 0.0015], ["Ga", 0.4971, 0.4965, 0.0008], ["Ga", 0.6686, 0.8307, 0.0002], ["Ga", 0.5032, 0.0012, 0.9997], ["Ga", 0.6664, 0.3345, 0.0016], ["Ga", 0.8352, 0.6639, 0.9996], ["Ga", 0.8355, 0.1619, 0.9984], ["N", 0.1723, 0.6668, 0.014], ["N", 0.3373, 0.0019, 0.014], ["N", 0.1651, 0.1649, 0.0134], ["N", 0.3329, 0.5, 0.0142], ["N", 0.5024, 0.8349, 0.0132], ["N", 0.4999, 0.333, 0.015], ["N", 0.6684, 0.6616, 0.0135], ["N", 0.8331, 0.9965, 0.0143], ["N", 0.6699, 0.1674, 0.0127], ["N", 0.8368, 0.4988, 0.0135], ["N", 0.0028, 0.8291, 0.0132], ["N", 0.9977, 0.3318, 0.0135], ["Ga", 0.168, 0.6666, 0.0553], ["Ga", 0.3341, 0.0002, 0.0557], ["Ga", 0.166, 0.1664, 0.0553], ["Ga", 0.3332, 0.5007, 0.0555], ["Ga", 0.4999, 0.8332, 0.055], ["Ga", 0.4999, 0.3337, 0.0561], ["Ga", 0.6671, 0.666, 0.0553], ["Ga", 0.8331, 0.9996, 0.0554], ["Ga", 0.6674, 0.1663, 0.055], ["Ga", 0.8343, 0.5003, 0.0554], ["Ga", 0.0003, 0.8327, 0.0552], ["Ga", 0.9992, 0.3329, 0.0552], ["N", 0.0, 0.5, 0.0693], ["N", 0.1667, 0.8333, 0.0693], ["N", 0.0, 0.0, 0.0693], ["N", 0.1667, 0.3333, 0.0693], ["N", 0.3333, 0.6667, 0.0693], ["N", 0.3333, 0.1667, 0.0693], ["N", 0.5, 0.5, 0.0693], ["N", 0.6667, 0.8333, 0.0693], ["N", 0.5, 0.0, 0.0693], ["N", 0.6667, 0.3333, 0.0693], ["N", 0.8333, 0.6667, 0.0693], ["N", 0.8333, 0.1667, 0.0693], ["Ga", 0.0, 0.5, 0.1111], ["Ga", 0.1667, 0.8333, 0.1111], ["Ga", 0.0, 0.0, 0.1111], ["Ga", 0.1667, 0.3333, 0.1111], ["Ga", 0.3333, 0.6667, 0.1111], ["Ga", 0.3333, 0.1667, 0.1111], ["Ga", 0.5, 0.5, 0.1111], ["Ga", 0.6667, 0.8333, 0.1111], ["Ga", 0.5, 0.0, 0.1111], ["Ga", 0.6667, 0.3333, 0.1111], ["Ga", 0.8333, 0.6667, 0.1111], ["Ga", 0.8333, 0.1667, 0.1111], ["N", 0.1667, 0.6667, 0.1248], ["N", 0.3333, 1.0, 0.1248], ["N", 0.1667, 0.1667, 0.1248], ["N", 0.3333, 0.5, 0.1248], ["N", 0.5, 0.8333, 0.1248], ["N", 0.5, 0.3333, 0.1248], ["N", 0.6667, 0.6667, 0.1248], ["N", 0.8333, 1.0, 0.1248], ["N", 0.6667, 0.1667, 0.1248], ["N", 0.8333, 0.5, 0.1248], ["N", 0.0, 0.8333, 0.1248], ["N", 1.0, 0.3333, 0.1248], ["Ga", 0.1667, 0.6667, 0.1667], ["Ga", 0.3333, 1.0, 0.1667], ["Ga", 0.1667, 0.1667, 0.1667], ["Ga", 0.3333, 0.5, 0.1667], ["Ga", 0.5, 0.8333, 0.1667], ["Ga", 0.5, 0.3333, 0.1667], ["Ga", 0.6667, 0.6667, 0.1667], ["Ga", 0.8333, 1.0, 0.1667], ["Ga", 0.6667, 0.1667, 0.1667], ["Ga", 0.8333, 0.5, 0.1667], ["Ga", 0.0, 0.8333, 0.1667], ["Ga", 1.0, 0.3333, 0.1667], ["N", 0.0, 0.5, 0.1804], ["N", 0.1667, 0.8333, 0.1804], ["N", 0.0, 0.0, 0.1804], ["N", 0.1667, 0.3333, 0.1804], ["N", 0.3333, 0.6667, 0.1804], ["N", 0.3333, 0.1667, 0.1804], ["N", 0.5, 0.5, 0.1804], ["N", 0.6667, 0.8333, 0.1804], ["N", 0.5, 0.0, 0.1804], ["N", 0.6667, 0.3333, 0.1804], ["N", 0.8333, 0.6667, 0.1804], ["N", 0.8333, 0.1667, 0.1804], ["Ga", 0.0, 0.5, 0.2222], ["Ga", 0.1667, 0.8333, 0.2222], ["Ga", 0.0, 0.0, 0.2222], ["Ga", 0.1667, 0.3333, 0.2222], ["Ga", 0.3333, 0.6667, 0.2222], ["Ga", 0.3333, 0.1667, 0.2222], ["Ga", 0.5, 0.5, 0.2222], ["Ga", 0.6667, 0.8333, 0.2222], ["Ga", 0.5, 0.0, 0.2222], ["Ga", 0.6667, 0.3333, 0.2222], ["Ga", 0.8333, 0.6667, 0.2222], ["Ga", 0.8333, 0.1667, 0.2222], ["N", 0.1667, 0.6667, 0.2359], ["N", 0.3333, 1.0, 0.2359], ["N", 0.1667, 0.1667, 0.2359], ["N", 0.3333, 0.5, 0.2359], ["N", 0.5, 0.8333, 0.2359], ["N", 0.5, 0.3333, 0.2359], ["N", 0.6667, 0.6667, 0.2359], ["N", 0.8333, 1.0, 0.2359], ["N", 0.6667, 0.1667, 0.2359], ["N", 0.8333, 0.5, 0.2359], ["N", 0.0, 0.8333, 0.2359], ["N", 1.0, 0.3333, 0.2359], ["H", 0.3333, 1.0, 0.2578], ["H", 0.1667, 0.1667, 0.2578], ["H", 0.3333, 0.5, 0.2578], ["H", 0.5, 0.8333, 0.2578], ["H", 0.6667, 0.6667, 0.2578], ["H", 0.6667, 0.1667, 0.2578], ["H", 0.8333, 0.5, 0.2578], ["H", 0.0, 0.8333, 0.2578], ["H", 1.0, 0.3333, 0.2578], ["O", 0.5127, 0.8128, 0.9084], ["O", 0.5797, 0.7208, 0.8569], ["Nb", 0.651, 0.726, 0.8207], ["Hf", 0.2755, 0.9888, 0.6694], ["O", 0.0969, 0.0513, 0.7441], ["N", 0.7501, 0.6289, 0.8166], ["Nb", 0.7044, 0.6576, 0.6753], ["O", 0.0729, 0.7395, 0.7497], ["Hf", 0.3685, 0.8352, 0.9332], ["Hf", 0.8585, 0.3303, 0.6596], ["Hf", 0.9196, 0.694, 0.7778], ["O", 0.6602, 0.3137, 0.8073], ["Nb", 0.4179, 0.4896, 0.7631], ["O", 0.6857, 0.3295, 0.6377], ["O", 0.7808, 0.8676, 0.9106], ["N", 0.3533, 0.6714, 0.9574], ["O", 0.1607, 0.3411, 0.9613], ["O", 0.3827, 0.2375, 0.9089], ["O", 0.4949, 0.0141, 0.9592], ["O", 0.4683, 0.4814, 0.9613], ["O", 0.7805, 0.5056, 0.7567], ["Hf", 0.3021, 0.3234, 0.9378], ["O", 0.6693, 0.2898, 0.9123], ["O", 0.793, 0.4249, 0.8639], ["Hf", 0.5258, 0.3184, 0.6603], ["Hf", 0.5928, 0.809, 0.7237], ["Hf", 0.1084, 0.3921, 0.7243], ["O", 0.1803, 0.0532, 0.8597], ["O", 0.8301, 0.1764, 0.7895], ["O", 0.7313, 0.8864, 0.7978], ["O", 0.9216, 0.3901, 0.7349], ["N", 0.1437, 0.0458, 0.6904], ["O", 0.1188, 0.1451, 0.9165], ["Hf", 0.7829, 0.1594, 0.7207], ["Nb", 0.7283, 0.4841, 0.9308], ["Hf", 0.9888, 0.8662, 0.7152], ["O", 0.1634, 0.8282, 0.6402], ["O", 0.3157, 0.6809, 0.6413], ["O", 0.0222, 0.8279, 0.8102], ["Hf", 0.8183, 0.0125, 0.6623], ["O", 0.1131, 0.7984, 0.6942], ["Hf", 0.4849, 0.8387, 0.6606], ["O", 0.552, 0.6207, 0.7397], ["O", 0.6549, 0.7947, 0.9622], ["O", 0.4264, 0.7981, 0.7388], ["O", 0.7224, 0.2741, 0.6918], ["O", 0.807, 0.1577, 0.6352], ["N", 0.8016, 0.6798, 0.6435], ["Nb", 0.1657, 0.5168, 0.9326], ["O", 0.8303, 0.8733, 0.6915], ["O", 0.4758, 0.9931, 0.6397], ["O", 0.9751, 0.2005, 0.7417], ["Hf", 0.8315, 0.0956, 0.8284], ["O", 0.1845, 0.592, 0.7048], ["O", 0.6659, 0.2063, 0.7456], ["O", 0.2277, 0.3173, 0.7061], ["O", 0.1916, 0.3422, 0.6388], ["O", 0.6271, 0.4606, 0.6909], ["O", 0.3546, 0.9992, 0.9109], ["O", 0.8463, 0.6346, 0.9593], ["Hf", 0.4924, 0.1697, 0.9359], ["O", 0.0181, 0.3695, 0.9105], ["N", 0.8481, 0.9229, 0.8517], ["N", 0.9477, 0.2205, 0.6839], ["O", 0.5509, 0.7116, 0.684], ["Nb", 0.776, 0.4728, 0.828], ["Hf", 0.8439, 0.2948, 0.8892], ["O", 0.8364, 0.6648, 0.7064], ["O", 0.0176, 0.4969, 0.6366], ["O", 0.9241, 0.5183, 0.8022], ["Nb", 0.6818, 0.8986, 0.881], ["Nb", 0.0185, 0.9655, 0.8335], ["O", 0.6532, 0.0016, 0.8512], ["O", 0.9902, 0.0434, 0.6407], ["O", 0.6407, 0.3431, 0.9622], ["O", 0.3228, 0.4901, 0.9164], ["Hf", 0.1289, 0.2137, 0.6701], ["O", 0.6271, 0.5564, 0.9154], ["O", 0.4132, 0.1815, 0.6924], ["O", 0.8922, 0.5472, 0.9112], ["O", 0.5156, 0.4761, 0.6422], ["O", 0.0378, 0.5313, 0.9606], ["O", 0.9064, 0.2615, 0.8518], ["O", 0.2467, 0.4779, 0.7563], ["O", 0.3837, 0.3085, 0.7525], ["Hf", 0.5282, 0.6612, 0.9352], ["O", 0.3038, 0.9971, 0.7332], ["O", 0.8418, 0.1366, 0.9602], ["O", 0.3373, 0.1589, 0.64], ["O", 0.9381, 0.5158, 0.6836], ["Hf", 0.9067, 0.0467, 0.9335], ["O", 0.8784, 0.8281, 0.7553], ["Nb", 0.2766, 0.1476, 0.7257], ["Hf", 0.7903, 0.3246, 0.7757], ["Hf", 0.25, 0.7907, 0.7273], ["O", 0.6609, 0.8675, 0.6374], ["O", 0.7393, 0.9792, 0.7427], ["Hf", 0.1299, 0.6533, 0.6669], ["O", 0.3482, 0.1856, 0.9619], ["O", 0.9781, 0.9693, 0.9617], ["O", 0.6541, 0.9835, 0.691], ["O", 0.0717, 0.8749, 0.9095], ["O", 0.3482, 0.8577, 0.6863], ["O", 0.4847, 0.5753, 0.7984], ["O", 0.1988, 0.8347, 0.9613], ["Hf", 0.7925, 0.465, 0.715], ["Hf", 0.9163, 0.0325, 0.7681], ["N", 0.1864, 0.678, 0.9145], ["Nb", 0.2103, 0.0517, 0.8987], ["Hf", 0.0389, 0.7141, 0.9354], ["N", 0.0139, 0.092, 0.8078], ["O", 0.7846, 0.093, 0.9]]}, "definitions": "The barrier for holes is the channel's valence edge less the insulator's, and that for electrons is the insulator's conduction edge less the channel's. By our own rule, the glass's valence edge passes over one filled level for every 20 anions, which in oxides usually puts it 0.2 to 0.7 eV under the highest, and with nitrogen can put it further. Its conduction edge passes over up to as many empty levels that are spread over fewer than ten atoms.", "run_times": ["r²SCAN and HSE06 on the channel's crystal (4 atoms): 11 s on 16 vCPUs (Intel Xeon).", "melt, quench and vibrations of the glass with PET-MAD, 6 runs (101 atoms): 1,010 to 2,439 s each on 4 vCPUs (AMD EPYC, Intel Xeon).", "r²SCAN relaxation of the glass in the DFT code, 6 runs (101 atoms): 142 to 716 s each on 16 vCPUs (AMD EPYC, Intel Xeon).", "levels of the glass in the DFT code, once with HSE06 and twice with dielectric-dependent PBE0, 6 runs (101 atoms): 367 to 940 s each on 16 vCPUs (AMD EPYC, Intel Xeon).", "melt and quench of the insulator on the channel with PET-MAD, 10 runs (280 atoms): 668 to 1,831 s each on 16 vCPUs (AMD EPYC, Intel Xeon).", "r²SCAN relaxation of the stack in the DFT code, 10 runs (370 atoms): 425 to 1,279 s each on 16 vCPUs (Intel Xeon)."]}